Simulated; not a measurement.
{"formula": "Pb2Se5", "space_group": "P1", "property": "surface energy and band edges", "of": {"face": "(0 1 0)", "terminations": ["Pb, with 2 Se at 0.44 Å beneath it as cut", "Se, with PbSe at 1.40 Å beneath it as cut"]}, "method": {"name": "r²SCAN+rVV10 on a slab", "program": "dft"}, "notes": ["The slab's two sides differ, so its energy and stress are their means, and any pair of numbers is in the order of the terminations.", "The slab is bare and stoichiometric. A learned potential (PET-OMat) chose its cut.", "The values leave out spin–orbit coupling.", "The remaining notes are on the crystal's structure and ground state.", "The ground state's two gaps alone don't show whether spin–orbit coupling has inverted the bands.", "Without spin–orbit coupling, the gap in r²SCAN+rVV10 of a compound of Pb, Bi or Po can be far wider than the real one, as it is in PbTe and Bi₂Te₃."], "caution": "Some of these results are doubtful; see the notes after them.", "values": {"mean_surface_energy_J_per_m2": null, "ionisation_energy_eV": null, "electron_affinity_eV": null}, "structure": {"cell": {"a": 5.412, "b": 6.06, "c": 6.213, "alpha": 95.35, "beta": 94.67, "gamma": 106.42}, "sites": [["Pb", "1a", 0, 0, 0], ["Pb", "1a", 0.2205, 0.483, 0.4666], ["Se", "1a", -0.0156, -0.0627, 0.4948], ["Se", "1a", 0.1411, 0.5626, 0.99], ["Se", "1a", 0.5566, 0.5569, 0.8929], ["Se", "1a", 0.5732, 0.246, 0.2475], ["Se", "1a", 0.5778, 1.0054, 0.5402]], "relaxed_in": "r²SCAN+rVV10", "starting_structure": "a calculated one from the Alexandria database", "slab": {"atoms": 28, "thickness_A": 23.1, "surface_cell": {"a": 5.41, "b": 6.21, "gamma": 85.3}}}, "ground_state": {"method": "r²SCAN+rVV10", "program": "dft", "energy_above_hull_meV_per_atom": 88, "magnetic_order": "none"}, "notes_on_the_results": {"notes": ["As cut, the slab seems to have an electric field inside, from a polar cut or from charge that passes between its sides, and it wasn't relaxed. Another termination of this face needn't have one. Such a field tilts a slab's levels, and makes its energy depend on its thickness. So its figures are unreliable, and none is given as a value.", "The cut breaks 9.0 Pb–Se (3.03 to 3.28 Å) bonds per nm², besides 3.0 Pb–Se (3.49 Å) contacts, for the two new faces together.", "The remaining notes are on the crystal's structure and ground state.", "The crystal's relaxation moved far from the starting structure."], "on_the_method": {"known_error": "None applies, since it gives no value."}}, "run_times": {"this_property": ["The learned potential PET-OMat, first guess at the structure, which DFT may not use (7 atoms): 11 s on 4 vCPUs (AMD EPYC).", "The learned potential PET-OMat, screening and relaxations of candidate slabs, 5 runs (at most 128 atoms): from 52 s (1 face) to 2.4 min (12 faces) on 16 vCPUs, summing to 6.3 min.", "r²SCAN+rVV10 single point, 30 runs: from 5 s (7 atoms, 180 k-points) to 5.5 min (84 atoms, 10 k-points, cell with vacuum) on 16 vCPUs, summing to 36 min.", "r²SCAN+rVV10 single point, 5 runs: from 11 s (7 atoms, 180 k-points) to 25 s (7 atoms, 990 k-points) on 16 vCPUs, summing to 86 s.", "r²SCAN+rVV10 single point (7 atoms, 1,080 k-points): 85 s on 4 vCPUs (AMD EPYC 9R45).", "r²SCAN+rVV10 relaxation in a fixed cell (28 atoms, 12 k-points, cell with vacuum, 9 steps): 81 s on 16 vCPUs (Intel Xeon).", "r²SCAN+rVV10 relaxation in a fixed cell, 5 runs (cell with vacuum): from 61 s (21 atoms, 16 k-points, 9 steps) to 5.4 min (84 atoms, 8 k-points, 12 steps) on 16 vCPUs, summing to 13 min.", "HSE06 single point with band energies (7 atoms, 80 k-points, bands at 8 k-points): 53 s on 16 vCPUs (Intel Xeon).", "HSE06 single point with band energies, 2 runs (7 atoms, 80 k-points): 31 s (bands at 14 k-points) and 38 s (bands at 15 k-points) on 16 vCPUs (AMD EPYC).", "r²SCAN+rVV10 single point with band energies, 2 runs (7 atoms, bands at 1 k-point): 18 s (80 k-points) and 23 s (112 k-points) on 4 vCPUs (Intel Xeon).", "r²SCAN+rVV10 single point with band energies (84 atoms, 10 k-points, bands at 11 k-points, cell with vacuum): 7.1 min on 16 vCPUs (Intel Xeon).", "HSE06 single point (21 atoms, 16 k-points, cell with vacuum): 3.2 min on 16 vCPUs (Intel Xeon).", "Together these used 19 vCPU-hours.", "These runs were for 10 cuts of its faces together."]}}